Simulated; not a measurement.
{"series": "Responses to fields and strains: ZrO2 with 1 X on cation sites and 1 Nb on cation sites, in a cell of 32 formula units, stress-free", "what_changes": "the element X", "about": "These values are gathered from the members' own records, and the series may have further members that aren't given here. A pair of members is compared in the methods that have both. The methods disagree on it if two put it in opposite orders, each by more than any stated margin, and it's otherwise too close to tell if one is within that margin. Signs are counted likewise. A percentage is null where the mean size is within the margin. Agreement between methods doesn't show that they're right.", "quantities": [{"quantity": "the polar phase's mean static permittivity", "methods_and_checks": ["DFT, for one domain at 0 K, from structures that the learned potential PET-MAD proposed. Each functional has its own relaxations. Against measurements, the static permittivity of stress-free cells in r²SCAN+rVV10 had errors of −31 to +145% (8 values) in HfO2 and its alloys and −11 to +27% (6 values) in ZrO2 and its alloys."], "members": [{"member": "Ga", "r²SCAN+rVV10": 25.9, "r²SCAN": 26.9, "PBEsol": 27.3, "LDA": 25.4, "HSE06": 25.9}, {"member": "In", "r²SCAN+rVV10": 25.4, "r²SCAN": 26.3, "PBEsol": 26.7, "LDA": 24.8, "HSE06": 25.3}, {"member": "Sc", "r²SCAN+rVV10": 25.5, "r²SCAN": 26.3, "PBEsol": 26.8, "LDA": 24.9, "HSE06": 25.3}, {"member": "Y", "r²SCAN+rVV10": 25.5, "r²SCAN": 26.4, "PBEsol": 26.8, "LDA": 24.9, "HSE06": 25.4}, {"member": "La", "r²SCAN+rVV10": 26.3, "r²SCAN": 27.2, "PBEsol": 27.6, "LDA": 25.7, "HSE06": 26.2}, {"member": "Gd", "r²SCAN+rVV10": 25.7, "r²SCAN": 26.6, "PBEsol": 27.0, "LDA": 25.0, "HSE06": 25.5}, {"member": "Lu", "r²SCAN+rVV10": 25.3, "r²SCAN": 26.2, "PBEsol": 26.7, "LDA": 24.8, "HSE06": 25.2}], "agreement": {"margin": 0.3, "all methods": {"on_each_member's_sign": {"agree": 7, "disagree": 0}, "on_each_pair's_order": {"agree": 9, "disagree": 0, "too_close_to_tell": 12}}, "r²SCAN against r²SCAN+rVV10": {"on_each_member's_sign": {"agree": 7, "disagree": 0}, "on_each_pair's_order": {"agree": 10, "disagree": 0, "too_close_to_tell": 11}, "mean_difference": 0.9, "mean_absolute_difference_as_percent_of_the_mean_size": 3.5, "mean_absolute_difference_in_changes_between_members_as_percent_of_their_mean_size": 14.3}, "PBEsol against r²SCAN+rVV10": {"on_each_member's_sign": {"agree": 7, "disagree": 0}, "on_each_pair's_order": {"agree": 9, "disagree": 0, "too_close_to_tell": 12}, "mean_difference": 1.33, "mean_absolute_difference_as_percent_of_the_mean_size": 5.2, "mean_absolute_difference_in_changes_between_members_as_percent_of_their_mean_size": 11.9}, "LDA against r²SCAN+rVV10": {"on_each_member's_sign": {"agree": 7, "disagree": 0}, "on_each_pair's_order": {"agree": 9, "disagree": 0, "too_close_to_tell": 12}, "mean_difference": -0.586, "mean_absolute_difference_as_percent_of_the_mean_size": 2.3, "mean_absolute_difference_in_changes_between_members_as_percent_of_their_mean_size": 19.0}, "HSE06 against r²SCAN+rVV10": {"on_each_member's_sign": {"agree": 7, "disagree": 0}, "on_each_pair's_order": {"agree": 9, "disagree": 0, "too_close_to_tell": 12}, "mean_difference": -0.114, "mean_absolute_difference_as_percent_of_the_mean_size": 0.4, "mean_absolute_difference_in_changes_between_members_as_percent_of_their_mean_size": 19.0}}}, {"quantity": "the polar phase's e33, in C/m²", "methods_and_checks": ["DFT, for one domain at 0 K, from structures that the learned potential PET-MAD proposed. Each functional has its own relaxations. Signs are for an axis along the polarisation, as counted from the fluorite structure. This quantity wasn't checked against measurements in HfO2 or ZrO2."], "members": [{"member": "Ga", "r²SCAN+rVV10": -1.8, "r²SCAN": -1.66, "PBEsol": -1.68, "LDA": -1.88, "HSE06": -1.58}, {"member": "In", "r²SCAN+rVV10": -1.69, "r²SCAN": -1.54, "PBEsol": -1.58, "LDA": -1.78, "HSE06": -1.48}, {"member": "Sc", "r²SCAN+rVV10": -1.66, "r²SCAN": -1.51, "PBEsol": -1.56, "LDA": -1.76, "HSE06": -1.45}, {"member": "Y", "r²SCAN+rVV10": -1.7, "r²SCAN": -1.54, "PBEsol": -1.59, "LDA": -1.8, "HSE06": -1.47}, {"member": "La", "r²SCAN+rVV10": -1.83, "r²SCAN": -1.65, "PBEsol": -1.7, "LDA": -1.94, "HSE06": -1.56}, {"member": "Gd", "r²SCAN+rVV10": -1.74, "r²SCAN": -1.58, "PBEsol": -1.62, "LDA": -1.83, "HSE06": -1.5}, {"member": "Lu", "r²SCAN+rVV10": -1.67, "r²SCAN": -1.51, "PBEsol": -1.55, "LDA": -1.76, "HSE06": -1.44}], "agreement": {"margin": 0.015, "all methods": {"on_each_member's_sign": {"agree": 7, "disagree": 0}, "on_each_pair's_order": {"agree": 18, "disagree": 1, "too_close_to_tell": 2}}, "r²SCAN against r²SCAN+rVV10": {"on_each_member's_sign": {"agree": 7, "disagree": 0}, "on_each_pair's_order": {"agree": 18, "disagree": 0, "too_close_to_tell": 3}, "mean_difference": 0.157, "mean_absolute_difference_as_percent_of_the_mean_size": 9.1, "mean_absolute_difference_in_changes_between_members_as_percent_of_their_mean_size": 18.3}, "PBEsol against r²SCAN+rVV10": {"on_each_member's_sign": {"agree": 7, "disagree": 0}, "on_each_pair's_order": {"agree": 19, "disagree": 0, "too_close_to_tell": 2}, "mean_difference": 0.116, "mean_absolute_difference_as_percent_of_the_mean_size": 6.7, "mean_absolute_difference_in_changes_between_members_as_percent_of_their_mean_size": 14.6}, "LDA against r²SCAN+rVV10": {"on_each_member's_sign": {"agree": 7, "disagree": 0}, "on_each_pair's_order": {"agree": 19, "disagree": 0, "too_close_to_tell": 2}, "mean_difference": -0.0943, "mean_absolute_difference_as_percent_of_the_mean_size": 5.5, "mean_absolute_difference_in_changes_between_members_as_percent_of_their_mean_size": 14.6}, "HSE06 against r²SCAN+rVV10": {"on_each_member's_sign": {"agree": 7, "disagree": 0}, "on_each_pair's_order": {"agree": 18, "disagree": 1, "too_close_to_tell": 2}, "mean_difference": 0.23, "mean_absolute_difference_as_percent_of_the_mean_size": 13.3, "mean_absolute_difference_in_changes_between_members_as_percent_of_their_mean_size": 30.5}}}, {"quantity": "the polar phase's d33 with its plane clamped, in pm/V", "methods_and_checks": ["DFT, for one domain at 0 K, from structures that the learned potential PET-MAD proposed. Each functional has its own relaxations. Signs are for an axis along the polarisation, as counted from the fluorite structure. This quantity wasn't checked against measurements in HfO2 or ZrO2."], "members": [{"member": "Ga", "r²SCAN+rVV10": -4.81, "r²SCAN": -4.38, "PBEsol": -4.63, "LDA": -5.04, "HSE06": -4.03}, {"member": "In", "r²SCAN+rVV10": -4.55, "r²SCAN": -4.1, "PBEsol": -4.4, "LDA": -4.82, "HSE06": -3.79}, {"member": "Sc", "r²SCAN+rVV10": -4.46, "r²SCAN": -3.99, "PBEsol": -4.3, "LDA": -4.73, "HSE06": -3.67}, {"member": "Y", "r²SCAN+rVV10": -4.63, "r²SCAN": -4.13, "PBEsol": -4.44, "LDA": -4.9, "HSE06": -3.77}, {"member": "La", "r²SCAN+rVV10": -5.14, "r²SCAN": -4.53, "PBEsol": -4.88, "LDA": -5.44, "HSE06": -4.1}, {"member": "Gd", "r²SCAN+rVV10": -4.78, "r²SCAN": -4.25, "PBEsol": -4.56, "LDA": -5.04, "HSE06": -3.88}, {"member": "Lu", "r²SCAN+rVV10": -4.5, "r²SCAN": -4.01, "PBEsol": -4.33, "LDA": -4.77, "HSE06": -3.69}], "agreement": {"margin": 0.05, "all methods": {"on_each_member's_sign": {"agree": 7, "disagree": 0}, "on_each_pair's_order": {"agree": 17, "disagree": 0, "too_close_to_tell": 4}}, "r²SCAN against r²SCAN+rVV10": {"on_each_member's_sign": {"agree": 7, "disagree": 0}, "on_each_pair's_order": {"agree": 17, "disagree": 0, "too_close_to_tell": 4}, "mean_difference": 0.497, "mean_absolute_difference_as_percent_of_the_mean_size": 10.6, "mean_absolute_difference_in_changes_between_members_as_percent_of_their_mean_size": 25.3}, "PBEsol against r²SCAN+rVV10": {"on_each_member's_sign": {"agree": 7, "disagree": 0}, "on_each_pair's_order": {"agree": 17, "disagree": 0, "too_close_to_tell": 4}, "mean_difference": 0.19, "mean_absolute_difference_as_percent_of_the_mean_size": 4.0, "mean_absolute_difference_in_changes_between_members_as_percent_of_their_mean_size": 16.3}, "LDA against r²SCAN+rVV10": {"on_each_member's_sign": {"agree": 7, "disagree": 0}, "on_each_pair's_order": {"agree": 18, "disagree": 0, "too_close_to_tell": 3}, "mean_difference": -0.267, "mean_absolute_difference_as_percent_of_the_mean_size": 5.7, "mean_absolute_difference_in_changes_between_members_as_percent_of_their_mean_size": 8.0}, "HSE06 against r²SCAN+rVV10": {"on_each_member's_sign": {"agree": 7, "disagree": 0}, "on_each_pair's_order": {"agree": 17, "disagree": 0, "too_close_to_tell": 4}, "mean_difference": 0.849, "mean_absolute_difference_as_percent_of_the_mean_size": 18.1, "mean_absolute_difference_in_changes_between_members_as_percent_of_their_mean_size": 39.8}}}, {"quantity": "the tetragonal phase's mean static permittivity", "methods_and_checks": ["DFT, for one domain at 0 K, from structures that the learned potential PET-MAD proposed. Each functional has its own relaxations. Against measurements, the static permittivity of stress-free cells in r²SCAN+rVV10 had errors of −31 to +145% (8 values) in HfO2 and its alloys and −11 to +27% (6 values) in ZrO2 and its alloys."], "members": [{"member": "Ga", "r²SCAN+rVV10": 50.5, "r²SCAN": 58.3, "PBEsol": 54.3, "LDA": 41.0, "HSE06": 55.4}, {"member": "In", "r²SCAN+rVV10": 52.7, "r²SCAN": 61.6, "PBEsol": 56.9, "LDA": 43.1, "HSE06": 57.8}, {"member": "Sc", "r²SCAN+rVV10": 50.5, "r²SCAN": 58.9, "PBEsol": 54.0, "LDA": 41.4, "HSE06": 54.9}, {"member": "Y", "r²SCAN+rVV10": 48.0, "r²SCAN": 55.6, "PBEsol": 51.2, "LDA": 39.6, "HSE06": 52.0}, {"member": "La", "r²SCAN+rVV10": 49.9, "r²SCAN": 57.7, "PBEsol": 53.1, "LDA": 40.9, "HSE06": 54.1}, {"member": "Gd", "r²SCAN+rVV10": 48.4, "r²SCAN": 56.0, "PBEsol": 51.6, "LDA": 39.9, "HSE06": 52.6}, {"member": "Lu", "r²SCAN+rVV10": 48.4, "r²SCAN": 56.1, "PBEsol": 51.7, "LDA": 39.9, "HSE06": 52.4}], "agreement": {"margin": 0.4, "all methods": {"on_each_member's_sign": {"agree": 7, "disagree": 0}, "on_each_pair's_order": {"agree": 16, "disagree": 1, "too_close_to_tell": 4}}, "r²SCAN against r²SCAN+rVV10": {"on_each_member's_sign": {"agree": 7, "disagree": 0}, "on_each_pair's_order": {"agree": 17, "disagree": 0, "too_close_to_tell": 4}, "mean_difference": 7.97, "mean_absolute_difference_as_percent_of_the_mean_size": 16.0, "mean_absolute_difference_in_changes_between_members_as_percent_of_their_mean_size": 27.5}, "PBEsol against r²SCAN+rVV10": {"on_each_member's_sign": {"agree": 7, "disagree": 0}, "on_each_pair's_order": {"agree": 17, "disagree": 0, "too_close_to_tell": 4}, "mean_difference": 3.49, "mean_absolute_difference_as_percent_of_the_mean_size": 7.0, "mean_absolute_difference_in_changes_between_members_as_percent_of_their_mean_size": 22.1}, "LDA against r²SCAN+rVV10": {"on_each_member's_sign": {"agree": 7, "disagree": 0}, "on_each_pair's_order": {"agree": 16, "disagree": 0, "too_close_to_tell": 5}, "mean_difference": -8.94, "mean_absolute_difference_as_percent_of_the_mean_size": 18.0, "mean_absolute_difference_in_changes_between_members_as_percent_of_their_mean_size": 30.4}, "HSE06 against r²SCAN+rVV10": {"on_each_member's_sign": {"agree": 7, "disagree": 0}, "on_each_pair's_order": {"agree": 17, "disagree": 0, "too_close_to_tell": 4}, "mean_difference": 4.4, "mean_absolute_difference_as_percent_of_the_mean_size": 8.8, "mean_absolute_difference_in_changes_between_members_as_percent_of_their_mean_size": 26.0}}}, {"quantity": "the monoclinic phase's mean static permittivity", "methods_and_checks": ["DFT, for one domain at 0 K, from structures that the learned potential PET-MAD proposed. Each functional has its own relaxations. Against measurements, the static permittivity of stress-free cells in r²SCAN+rVV10 had errors of −31 to +145% (8 values) in HfO2 and its alloys and −11 to +27% (6 values) in ZrO2 and its alloys."], "members": [{"member": "Ga", "r²SCAN+rVV10": 20.3, "r²SCAN": 20.6, "PBEsol": 21.1, "LDA": 20.0, "HSE06": 19.8}, {"member": "In", "r²SCAN+rVV10": 20.2, "r²SCAN": 20.5, "PBEsol": 21.0, "LDA": 19.8, "HSE06": 19.6}, {"member": "Sc", "r²SCAN+rVV10": 20.1, "r²SCAN": 20.4, "PBEsol": 21.0, "LDA": 19.8, "HSE06": 19.6}, {"member": "Y", "r²SCAN+rVV10": 20.2, "r²SCAN": 20.5, "PBEsol": 21.0, "LDA": 19.8, "HSE06": 19.6}, {"member": "La", "r²SCAN+rVV10": 20.7, "r²SCAN": 21.1, "PBEsol": 21.6, "LDA": 20.3, "HSE06": 20.2}, {"member": "Gd", "r²SCAN+rVV10": 20.3, "r²SCAN": 20.6, "PBEsol": 21.1, "LDA": 19.9, "HSE06": 19.8}, {"member": "Lu", "r²SCAN+rVV10": 20.1, "r²SCAN": 20.4, "PBEsol": 20.9, "LDA": 19.8, "HSE06": 19.6}], "agreement": {"margin": 0.2, "all methods": {"on_each_member's_sign": {"agree": 7, "disagree": 0}, "on_each_pair's_order": {"agree": 6, "disagree": 0, "too_close_to_tell": 15}}, "r²SCAN against r²SCAN+rVV10": {"on_each_member's_sign": {"agree": 7, "disagree": 0}, "on_each_pair's_order": {"agree": 6, "disagree": 0, "too_close_to_tell": 15}, "mean_difference": 0.314, "mean_absolute_difference_as_percent_of_the_mean_size": 1.6, "mean_absolute_difference_in_changes_between_members_as_percent_of_their_mean_size": 13.0}, "PBEsol against r²SCAN+rVV10": {"on_each_member's_sign": {"agree": 7, "disagree": 0}, "on_each_pair's_order": {"agree": 6, "disagree": 0, "too_close_to_tell": 15}, "mean_difference": 0.829, "mean_absolute_difference_as_percent_of_the_mean_size": 4.1, "mean_absolute_difference_in_changes_between_members_as_percent_of_their_mean_size": 21.7}, "LDA against r²SCAN+rVV10": {"on_each_member's_sign": {"agree": 7, "disagree": 0}, "on_each_pair's_order": {"agree": 6, "disagree": 0, "too_close_to_tell": 15}, "mean_difference": -0.357, "mean_absolute_difference_as_percent_of_the_mean_size": 1.8, "mean_absolute_difference_in_changes_between_members_as_percent_of_their_mean_size": 26.1}, "HSE06 against r²SCAN+rVV10": {"on_each_member's_sign": {"agree": 7, "disagree": 0}, "on_each_pair's_order": {"agree": 6, "disagree": 0, "too_close_to_tell": 15}, "mean_difference": -0.529, "mean_absolute_difference_as_percent_of_the_mean_size": 2.6, "mean_absolute_difference_in_changes_between_members_as_percent_of_their_mean_size": 21.7}}}]}